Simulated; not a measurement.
{"formula": "ZrAuSn2", "space_group": "P4/nmm", "property": "Mössbauer parameters", "of": {"nucleus": "119Sn"}, "method": {"name": "r²SCAN", "program": "dft", "known_error": "In our tests its isomer shifts missed 27 measured ones by 0.12 mm/s on average, and its splittings were typically a quarter off, and too large for tin(II)."}, "notes": ["The parameters are for atoms at rest. Velocities are for the γ ray of 23.87 keV. The splitting has the sign of eQVzz, for the excited level's tabulated quadrupole moment Q of −132 mb (Stone, IAEA, INDC(NDS)-0833, 2021). A site's number counts its element's sites in the structure's order.", "The isomer shift is against CaSnO₃ or SnO₂, from the density at the nucleus by a straight line that is fitted to the measured shifts of 27 sites. How well it ranks similar crystals hasn't been tested.", "Spin–orbit coupling is left out, which can move the gradients at and beside Au and Sn. In our tests it moved some heavy elements' by next to nothing, and Bi's in Bi₂Se₃ by over half.", "The remaining notes are on the crystal's structure and ground state.", "r²SCAN puts grey tin, the reference for Sn, about 0.1 eV per atom too far below white tin, the metal (against the real difference in Mehl et al., arXiv:2010.07168). So a metal's formation energy can be about 0.1 eV too high for each Sn atom, as our fit to measured intermetallics also finds, with a wide scatter. That changes its energy above the hull only where elemental Sn is a competing phase."], "structure": {"origin_choice": 2, "cell": {"a": 4.225, "c": 9.636}, "sites": [["Zr", "2c", 0.25, 0.25, 0.2593], ["Au", "2a", 0.75, 0.25, 0], ["Sn", "2b", 0.75, 0.25, 0.5], ["Sn", "2c", 0.25, 0.25, 0.8023]], "relaxed_in": "r²SCAN", "starting_structure": "a calculated one from the Open Quantum Materials Database"}, "values": {"sites": {"Sn1": {"isomer_shift_mm_per_s": 1.97, "quadrupole_splitting_mm_per_s": 1.02, "Vzz_1e21_V_per_m2": -12.3, "asymmetry": 0, "Vzz_axis": "along c"}, "Sn2": {"isomer_shift_mm_per_s": 1.94, "quadrupole_splitting_mm_per_s": -1.45, "Vzz_1e21_V_per_m2": 17.4, "asymmetry": 0, "Vzz_axis": "along c"}}, "mean_isomer_shift_mm_per_s": 1.95}, "ground_state": {"method": "r²SCAN", "program": "dft", "energy_above_hull_meV_per_atom": 59, "magnetic_order": "none"}, "notes_on_the_results": {"notes": ["By Löwdin's projections, Sn1's valence shell holds 1.39 s and 2.71 p electrons, of which the p orbital along the axis of Vzz holds 1.04 electrons, and the two across it 0.84 each on average; Sn2's valence shell holds 1.47 s and 2.99 p electrons, of which the p orbital along the axis of Vzz holds 0.89 electrons, and the two across it 1.05 each on average. These counts move charge from anions to cations, so they compare only between sites with like neighbours, and to about 0.03 electron. In our tests an imbalance of under 0.2 electron followed the gradient poorly. In a few test crystals an s electron was worth about +3.6 mm/s of shift, and a p electron −0.4."]}, "run_times": {"this_property": ["r²SCAN single point with electric field gradients (8 atoms, 2,352 k-points): 13 s on 16 vCPUs (AMD EPYC).", "r²SCAN single point with electric field gradients (8 atoms, 1,152 k-points): 25 s on 4 vCPUs (AMD EPYC).", "r²SCAN single point (8 atoms, 576 k-points): 21 s on 4 vCPUs (AMD EPYC).", "Together these used 6.5 vCPU-minutes."]}}